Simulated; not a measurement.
{"title": "Hydrogen abstraction by a radical, on α-cristobalite SiO₂(101) with 4.9 single silanols per nm²: first AlMe₂(OiPr) monomer binds at O–H and loses Me as CH₄; and in this step the radical OH takes a hydrogen from the grafted group's OiPr", "sort": "hydrogen abstraction by a radical", "process": "Steps of this sort occur in a plasma's half-cycle of atomic layer deposition. These molecules and this surface are one of many combinations that were calculated for comparison, and need not be a working process.", "equation": "O–AlMe(OiPr)* + OH → O–AlMe(OCMe₂)* + H₂O", "notation": "A star marks what is bound to the surface. The atoms before a grafted atom count the surface's hydrogens that its ligands have taken, and it may be bonded to more. Me is methyl and OiPr is isopropoxo.", "surface": "α-cristobalite SiO₂(101) with 4.9 single silanols per nm², carrying the product of O–H* + AlMe₂(OiPr) → O–AlMe(OiPr)* + CH₄. Its Al atom is bonded to one O and one OH of the face's own", "molecules": ["AlMe₂(OiPr), isopropoxodimethylaluminium (DMAI)", "OH, hydroxyl radical"], "series": [{"series": "on α-cristobalite SiO₂(101) with 4.9 single silanols per nm²: first AlMe₂(OiPr) monomer binds at O–H and loses Me as CH₄; and in this step the radical OH takes a hydrogen from the grafted group's L", "what_changes": "which ligand L reacts", "here": "OiPr"}, {"series": "on α-cristobalite SiO₂(101) with 4.9 single silanols per nm²: first AlMe₂(OiPr) monomer binds at O–H and loses Me as CH₄; and in this step the radical R takes a hydrogen from the grafted group's OiPr", "what_changes": "the radical R", "here": "OH"}], "method": {"slab": "The slab was cut from the bulk crystal, with two sheets of tetrahedra. Its lowest layers are held at the bulk's places, and their cut bonds are capped with H. Its top was annealed with the learned potential PET-MAD-S 1.6, and r²SCAN+rVV10 then chose among several forms. The cell has r²SCAN+rVV10's own lattice constants. For this record DFT relaxed all but the 40 held atoms of the slab's 127 (AlSi₃₂C₄H₂₅O₆₅), in a periodic cell of 12.86 by 12.86 Å at 99° (1.63 nm²) that is 25 Å high. Any DFT that went into making the slab beforehand, as for its lattice constants, was done in our DFT code, another plane-wave PAW code.", "dft": "Plane-wave PAW DFT in VASP 6.6.1, with a cutoff of 500 eV, the Γ point alone, Gaussian smearing of 0.01 eV and a dipole correction. Each gas is one molecule in a box, at the same cutoff. The PAW datasets are VASP's Al, C_GW_new, H_GW, O_GW_new and Si, whose projectors are applied in real space on slabs. Structures were converged on r²SCAN+rVV10's own forces, to 0.03 eV/Å unless a doubt says otherwise, by our optimiser, in which a learned potential only chooses the next point. Each energy is then a single point from a fresh start, with its total moment held at a whole number. Where a closed shell on a slab had orbitals that polarise easily, or a narrow gap, a start with opposed moments was tried too, and a triplet if that won, if the gap was narrow or, in r²SCAN+rVV10, if one atom had filled and empty levels close together. A molecule with a small gap was tried at other total moments. Other methods began from r²SCAN+rVV10's moments, and on a slab kept an open shell's total. The lowest state is given, and that search can miss a lower one. The values in HSE06-D3(BJ), rev-vdW-DF2 and RPBE are such single points on r²SCAN+rVV10's structures, and not those methods' own minima or saddles. RPBE has no dispersion term, so can put a state that dispersion binds, as it does a large adsorbed molecule, far too high. Short launches in RPBE start each run, seed its spins, and print the charges of r²SCAN+rVV10's orbitals, which they then hold still. Their energies and forces, of which VASP can warn, aren't used.", "search": "The radical was set down by rule at the most open site, and the path was sought in DFT from there, with no wider search. Another path, or another reaction altogether, may exist.", "zero_point_terms": "They are harmonic, from the vibrations of 13 atoms at and around the reacting bonds, with all the others held. Each is for r²SCAN+rVV10's own states, and needn't suit a method whose value is between others. DFT's are from central differences of 0.03 Å, which soften the turning of an X–H, so that a free H₂'s or HF's reads up to about 200i cm⁻¹. "}, "known_errors": ["This sort of step hasn't been checked against measurements. Where 17 of our saddles' energies from the gas were set against experiments, mostly for small molecules on silicon and metals, r²SCAN+rVV10 was off by 0.38 eV on average (70% of their mean size), and too low in 16. On the same structures the error was 0.30 eV (55%) in rev-vdW-DF2, 0.28 eV (51%) in RPBE. These checks, and any counts of repeated searches, are from calculations in our DFT code, another code. On our DFT code's structures for 81 cases, VASP's barriers and energies differed from that code's by a mean 0.016 eV in r²SCAN+rVV10 (1.4% of their mean size), by 0.009 eV or less in HSE06-D3(BJ) and RPBE (under 1%), and by 0.031 eV in rev-vdW-DF2 (3%). In the 38 quickest of 64 cases that were repeated whole, r²SCAN+rVV10's values differed by a median 0.013 eV (1%). But three of those searches ended with another path or site, and had values up to fourfold, or 1.5 eV, apart.", "In our DFT code, a finer k-mesh moved barriers and reaction energies by under 0.01 eV on average (under 1%), and by 0.17 eV at most.", "Energies are electronic ones, extrapolated to no smearing, with no zero-point, thermal or entropy terms and no spin–orbit coupling. They hold for this slab and coverage, and the slab's size wasn't varied for this case."], "reacting_bonds": {"site_and_mechanism": "from a CH bonded to two C and one O", "bonds_to_form": ["O128–H124"], "bonds_to_break": ["C118–H124"]}, "outcome": "No barrier was found along this path. DFT followed it downhill to the reacted state. It starts 0.13 eV below the reactants apart, with the gas's nearest atom 2.2 Å from one of the surface's. The path's largest rise is from the path's end to the products apart.", "values": [{"quantity": "barrier from the path's start to its end", "definition": "No saddle was found, in r²SCAN+rVV10. The other methods didn't test that.", "eV": {"r²SCAN+rVV10": 0.0}}, {"quantity": "largest rise", "definition": "Each method's own largest rise from one state to a later one, between the reactants and the products, among the states that it calculated. In r²SCAN+rVV10 it's from the path's end to the products apart.", "eV": {"r²SCAN+rVV10": 0.67, "HSE06-D3(BJ)": 0.6, "rev-vdW-DF2": 0.65, "RPBE": 0.36}, "agreement": "The slab's 3 methods with dispersion span 0.07 eV, or 10% of r²SCAN+rVV10's value.", "zero_point_term_to_add_eV": {"r²SCAN+rVV10": -0.11}}, {"quantity": "reaction energy", "definition": "The energy of the products apart less that of the reactants apart. It's negative where the step releases energy. The surface after was relaxed from this path's end, and may not be in its lowest form.", "eV": {"r²SCAN+rVV10": -1.15, "HSE06-D3(BJ)": -1.12, "rev-vdW-DF2": -1.23, "RPBE": -1.21}, "agreement": "The slab's 3 methods with dispersion agree on the sign, and span 0.11 eV, or 10% of r²SCAN+rVV10's value. RPBE, without dispersion, has the same sign as r²SCAN+rVV10.", "zero_point_term_to_add_eV": {"r²SCAN+rVV10": -0.04}}, {"quantity": "reaction energy before anything leaves", "definition": "The energy of the path's end less that of the reactants apart.", "eV": {"r²SCAN+rVV10": -1.83, "HSE06-D3(BJ)": -1.72, "rev-vdW-DF2": -1.88, "RPBE": -1.57}, "agreement": "The slab's 3 methods with dispersion agree on the sign, and span 0.16 eV, or 9% of r²SCAN+rVV10's value. RPBE, without dispersion, has the same sign as r²SCAN+rVV10.", "zero_point_term_to_add_eV": {"r²SCAN+rVV10": 0.07}}, {"quantity": "desorption energy of what leaves", "definition": "The energy of the products apart less that of the path's end. It includes the surface's relaxation afterwards, and no barrier to it was searched for.", "eV": {"r²SCAN+rVV10": 0.67, "HSE06-D3(BJ)": 0.6, "rev-vdW-DF2": 0.65, "RPBE": 0.36}, "agreement": "The slab's 3 methods with dispersion agree on the sign, and span 0.07 eV, or 10% of r²SCAN+rVV10's value. RPBE, without dispersion, has the same sign as r²SCAN+rVV10.", "zero_point_term_to_add_eV": {"r²SCAN+rVV10": -0.11}}], "notes": ["A separate search over sites and conformers found no product of this equation alone that lies more than 0.05 eV below this path's.", "HSE06-D3(BJ)'s exact exchange is on VASP's coarser grid (PRECFOCK = Fast). "], "states": {"about": "All of these are r²SCAN+rVV10's, unless a key names another method. An atom's number is its place in the cell, and a bonded neighbour is any atom within about 1.3 times the sum of the covalent radii, which at a saddle can be a mere contact. Energies count from the surface before the step, with any arriving gas far away. Stiff vibrations are the harmonic ones above 1300 cm⁻¹, of the atoms around the reacting bonds alone. An atom's moment is that within its Voronoi cell. A slab's gap and edges are those of the whole thin slab at its k-points, surface states and underside included, so they aren't the material's own. Where a molecule has no bound empty level, its LUMO is a state of its box. The dipole is the whole cell's, and is positive where its positive end is on top. Bader's charges are from VASP's smooth valence density, in basins that critic2 found, and in tests lay up to 0.23 e from those of our DFT code (about 6% of Si's, and 10% of H's). ", "in_order": [{"state": "the surface before the step", "is": "a minimum", "lengths_Å": {"C118–H124": 1.1}, "bonded_neighbours_Å": {"C118": "H124 1.10, O120 1.43, C117 1.52, C119 1.52", "H124": "C118 1.10"}, "bader_charges_e": {"C118": 0.59, "H124": -0.06}, "gap_eV": {"r²SCAN+rVV10": 5.28, "HSE06-D3(BJ)": 6.22}, "band_edges_from_the_vacuum_eV": {"r²SCAN+rVV10": {"highest_filled": -6.75, "lowest_empty": -1.47}, "HSE06-D3(BJ)": {"highest_filled": -7.5, "lowest_empty": -1.28}}, "dipole_e_Å": 0.03}, {"state": "the arriving gas", "is": "a molecule of HO", "stiff_vibrations_per_cm": [3693], "bonded_neighbours_Å": {"O128": "H129 0.97"}, "bader_charges_e": {"O128": -0.61}, "moments_muB": {"molecule": 1.0, "O128": 0.95}, "homo_lumo_gap_eV": {"r²SCAN+rVV10": 2.33, "HSE06-D3(BJ)": 4.09}}, {"state": "the path's start", "is": "no minimum, but the point from which DFT's free relaxation began, as a rule placed it", "energy_eV": -0.13, "lengths_Å": {"O128–H124": 2.18, "C118–H124": 1.12}}, {"state": "the path's end", "is": "a minimum", "energy_eV": -1.83, "lengths_Å": {"O128–H124": 0.99, "C118–H124": 2.01}, "bonded_neighbours_Å": {"C118": "O120 1.37, C117 1.49, C119 1.49", "H124": "O128 0.99", "O128": "H129 0.96, H124 0.99"}, "bader_charges_e": {"C118": 0.5, "H124": 0.61, "O128": -1.25}, "moments_muB": {"cell": 1.0, "C118": 0.58, "H124": 0.11}, "gap_eV": {"r²SCAN+rVV10": 2.37, "HSE06-D3(BJ)": 3.11}, "dipole_e_Å": 0.42}, {"state": "the surface after the step", "is": "a minimum", "bonded_neighbours_Å": {"C118": "O120 1.38, C117 1.49, C119 1.49"}, "bader_charges_e": {"C118": 0.51}, "moments_muB": {"cell": 1.0, "C118": 0.73}, "gap_eV": {"r²SCAN+rVV10": 2.48, "HSE06-D3(BJ)": 3.2}, "band_edges_from_the_vacuum_eV": {"r²SCAN+rVV10": {"highest_filled": -4.04, "lowest_empty": -1.56}, "HSE06-D3(BJ)": {"highest_filled": -4.6, "lowest_empty": -1.4}}, "dipole_e_Å": -0.03}, {"state": "the leaving gas", "is": "a molecule of H₂O", "lengths_Å": {"O128–H124": 0.96}, "stiff_vibrations_per_cm": [1636, 3781, 3885], "bonded_neighbours_Å": {"H124": "O128 0.96", "O128": "H129 0.96, H124 0.96"}, "bader_charges_e": {"H124": 0.62, "O128": -1.23}, "homo_lumo_gap_eV": {"r²SCAN+rVV10": 7.2, "HSE06-D3(BJ)": 7.96}}]}, "structures": {"about": "Positions in Å of the reacting groups and the atoms that hold them, with the vacuum along +z. The slab is periodic in its plane, so two bonded atoms may be printed a cell apart. The minima and saddles are r²SCAN+rVV10's.", "the path's start": "C117 2.60 14.53 17.50; C118 3.50 13.90 16.45; C119 4.42 14.91 15.79; O120 2.70 13.26 15.47; H124 4.14 13.14 16.96; O128 5.89 12.36 18.00; H129 5.79 12.48 18.96", "the path's end": "C117 3.03 14.08 17.72; C118 3.48 14.03 16.29; C119 4.13 15.22 15.67; O120 2.67 13.30 15.46; H124 5.21 13.04 16.47; O128 5.97 12.45 16.20; H129 6.05 11.79 16.90"}, "run_times": ["search for the lowest product with the learned potential PET-MAD and D3(BJ), 2 runs (129 to 132 atoms): 399 to 1,055 s each on 16 vCPUs (AMD EPYC).", "first guesses at the step's saddles with the learned potential PET-MAD and D3(BJ) (132 atoms): 555 s on 16 vCPUs (AMD EPYC).", "relaxations with a learned potential, and not DFT (127 atoms): 62 s on one shared H100.", "checks of the proposed structures with the learned potential PET-MAD and D3(BJ) (132 atoms): 58 s on 8 vCPUs (AMD EPYC).", "r²SCAN+rVV10 relaxation in VASP, with the learned potential PET-MAD choosing the steps (112 atoms): 765 s on 16 vCPUs (AMD EPYC).", "r²SCAN+rVV10 single point in VASP, after a rough start in RPBE, 13 runs (112 to 129 atoms): 283 to 1,124 s each on 32 vCPUs (AMD EPYC, Intel Xeon).", "r²SCAN+rVV10 relaxation of a molecule in VASP, with the learned potential PET-MAD choosing the steps, 3 runs (2 to 20 atoms): 98 to 2,907 s each on 8 vCPUs (AMD EPYC).", "r²SCAN+rVV10 single point of a molecule in VASP, after a rough start in RPBE, 3 runs (2 to 20 atoms): 140 to 185 s each on 8 vCPUs (AMD EPYC).", "r²SCAN+rVV10 relaxation in VASP, with the learned potential PET-MAD choosing the steps, 10 runs (126 to 127 atoms): 372 to 4,399 s each on 32 vCPUs (AMD EPYC, Intel Xeon).", "r²SCAN+rVV10 search for saddles and their ends in VASP, with the learned potential PET-MAD choosing the steps (129 atoms): 23,446 s on 32 vCPUs (AMD EPYC).", "rev-vdW-DF2 single point of a molecule in VASP, after a rough start in RPBE, 2 runs (2 to 3 atoms): 38 to 171 s each on 8 vCPUs (AMD EPYC).", "RPBE single point of a molecule in VASP, after a rough start in RPBE, 2 runs (2 to 3 atoms): 21 to 95 s each on 8 vCPUs (AMD EPYC).", "HSE06-D3(BJ) single point of a molecule in VASP, after a rough start in RPBE, 2 runs (2 to 3 atoms): 32 to 84 s each on 8 vCPUs (AMD EPYC).", "rev-vdW-DF2 single point in VASP, after a rough start in RPBE, 3 runs (126 to 129 atoms): 244 to 652 s each on 16 vCPUs (Intel Xeon).", "RPBE single point in VASP, after a rough start in RPBE, 3 runs (126 to 129 atoms): 221 to 394 s each on 16 vCPUs (Intel Xeon).", "HSE06-D3(BJ) single point in VASP, after a rough start in RPBE, 3 runs (126 to 129 atoms): 669 to 725 s each on 32 vCPUs (AMD EPYC, Intel Xeon).", "r²SCAN+rVV10 force constants by finite differences in VASP, 3 runs (126 to 129 atoms): 6,722 to 10,443 s each on 32 vCPUs (AMD EPYC, Intel Xeon).", "r²SCAN+rVV10 force constants by finite differences in VASP, 2 runs (2 to 3 atoms): 645 to 963 s each on 8 vCPUs (Intel Xeon)."]}